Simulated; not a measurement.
{"material": "amorphous SiO₂/largely crystalline HfO₂ with an oxide layer of Y, at 10.9×10¹⁴ cations/cm²", "family": "thinner and thicker dipole layers between amorphous silica and largely crystalline hafnia", "design": {"dopant": "Y", "codopant": null, "share": 50, "cations": 12}, "added_cations_1e14_per_cm2": {"Y": 10.88}, "method": "Learned potentials made this structure. NEP89 quenched the two films, and PET-MAD relaxed them, and then, with every mass set to 25 u, melted the middle of the stack at 5000 K, held it at 3200 K for 4.5 ps, cooled it to 1400 K in 9 ps and then to 100 K, and relaxed it. r²SCAN at 500 eV (PAW, Γ point, dipole correction) then relaxed it for up to 12 steps, towards 0.12 eV/Å. Atoms tagged 0 stayed where the potentials put them, and those tagged 2 moved as one body. The undoped stacks' and crystalline oxides' values were calculated beforehand in the DFT code, with the same PAW files. A threshold shift is the vacuum step of a blank, which is the same stack with a layer of HfO₂, less this stack's. The blank's layer has as many cations as this one. What HSE06 adds to the blank is taken from a blank with eight. No cell was tested for whether bonds still join the silica to the hafnia.", "check_against_measurements": "At this dose the method failed its check. With La, Al and Y, mean shifts from the blank were 0.37 V off, where predicting no shift gives 0.29, though the three came out in the measured order. From the stack with no layer, which wasn't the check's zero, they were 0.20 V off. The measured values were interpolated or scaled from other doses, and the other elements and quantities are unchecked at this one. Measured with Y alone, in other stacks: −0.14 V for 0.1 nm of its oxide, and −0.22 V for 0.7 nm (Zheng et al., IEEE Transactions on Electron Devices, 2022).", "limits": "There is no silicon channel, gate metal or fixed charge, and the layer was put at the interface by hand. The potentials have no explicit long-range electrostatics. PET-MAD's energies favour large dipoles more than r²SCAN's do, so it probably exaggerates differences between layers. The slab's free faces can set its gap. The melt's height is fixed by an assumed volume for each oxide, which the added thickness mostly repeats.", "note": "This is one small glass. Its step scatters from glass to glass by 0.6 to 1.2 V, depending on the layer, so only the mean of many is a prediction. A state's shares are as the DFT code divides it among the atoms, and another division would give other shares.", "zero_of_the_shifts": "The blank only adds HfO₂ to HfO₂, which should shift nothing, yet its vacuum step lies 0.41 ± 0.05 V from that of the stack with no layer, for an unknown cause. So the zero of these shifts is unsure by about that much, and those from the blank were mostly more negative than the measured ones.", "threshold_shift_of_all_cells_V": {"mean": -0.667, "standard_error": 0.079, "cells": 128, "mean_from_the_stack_with_no_layer": -0.257}, "r2SCAN": {"vacuum_step_hafnia_less_silica_eV": -1.505, "slab_gap_eV": 4.002, "highest_filled_state_shares": {"O": 0.95, "Si": 0.05, "Hf": 0.0, "Y": 0.0}, "lowest_empty_state_shares": {"O": 0.43, "Si": 0.0, "Hf": 0.54, "Y": 0.02}, "threshold_shift_V": -0.151, "largest_force_left_eV_per_angstrom": 0.319, "dopants": {"Y": {"effective_coordination_number": 5.41, "oxygen_bond_angstrom": 2.281, "share_of_its_oxygens_on_Si": 0.32, "share_of_its_oxygens_on_Hf": 0.68}}, "Si_O_Si_bridges": 43, "oxygens_on_one_Si": 11, "O_O_bonds": 0}, "structure_from_the_learned_potentials": {"cell_angstrom": [10.5, 10.5, 31.0], "elements": "O O O O O O O O Si O Si O O O Si O Si O O Si O Si O O Si Si Si O O O Si O O O Si O Si O O O Si O O O O O O O O Si Si Si Si O Si O O O O Si O O Si O Si O Si O O O Si Si Hf O O Hf Hf O O O O Hf O O O O O Hf O Hf O O O O Hf O O Hf O Hf O Hf O O O O O O Hf O O O O Hf Hf Hf O Hf O O Hf O O O Hf O Hf O O O Hf Hf O O Hf O Hf O O O Hf O Hf O Y O O Y O O O O O O O Y Y O O Y O O O Y Y Y Y O O O Y Y Y O", "tags": "001010101101101100101000000111100101010101101000101000101111001110101011212122221212212111121121211212122211222212112122112122122122112111121211111111111111111111111111111111", "positions_angstrom": [[5.346, 7.885, 5.775], [6.791, 5.822, 6.176], [6.009, 0.478, 10.412], [0.037, 2.566, 6.991], [3.266, 5.906, 11.733], [3.437, 4.273, 8.41], [9.999, 5.539, 12.612], [1.665, 0.792, 6.023], [2.662, 7.321, 10.969], [8.05, 2.008, 10.573], [1.586, 2.216, 6.785], [7.37, 4.555, 10.318], [2.367, 5.939, 14.474], [2.336, 8.826, 7.522], [7.551, 0.62, 9.84], [2.11, 2.86, 10.657], [7.77, 0.373, 6.624], [4.191, 5.452, 6.152], [5.851, 2.802, 11.741], [1.474, 7.513, 7.998], [3.835, 1.235, 11.909], [8.383, 5.905, 6.445], [7.542, 0.557, 8.22], [5.347, 9.317, 7.972], [9.937, 8.491, 6.235], [5.214, 8.133, 9.086], [2.143, 9.734, 6.161], [8.077, 3.708, 12.744], [7.19, 8.705, 12.433], [4.029, 8.133, 10.235], [0.512, 0.651, 14.048], [5.153, 6.782, 8.171], [8.458, 3.424, 8.311], [2.79, 3.134, 13.287], [2.932, 2.97, 9.225], [3.043, 8.072, 12.7], [5.375, 6.476, 6.574], [8.941, 7.386, 10.973], [8.534, 5.994, 8.071], [6.183, 9.148, 15.387], [9.028, 3.075, 6.813], [7.909, 5.956, 14.294], [9.898, 5.191, 10.044], [8.937, 9.77, 6.325], [1.021, 7.183, 11.526], [9.098, 7.178, 5.699], [3.725, 9.862, 5.72], [1.899, 6.135, 7.218], [8.413, 9.897, 10.422], [8.52, 4.809, 9.181], [7.754, 8.475, 10.957], [2.922, 4.879, 6.979], [5.168, 9.394, 6.343], [10.449, 7.977, 7.69], [2.604, 1.204, 16.067], [0.84, 8.941, 5.456], [6.626, 8.064, 9.879], [1.266, 1.088, 12.644], [9.434, 0.926, 13.95], [2.41, 2.116, 12.095], [6.382, 10.398, 5.91], [2.355, 1.893, 8.172], [3.356, 6.51, 13.266], [4.398, 2.351, 9.592], [7.385, 3.286, 11.335], [8.192, 1.866, 6.116], [5.028, 1.656, 10.861], [2.261, 3.598, 6.188], [1.972, 7.128, 9.45], [8.988, 4.465, 5.961], [10.168, 6.362, 11.207], [8.89, 4.941, 13.591], [3.942, 2.429, 25.118], [4.22, 5.274, 16.756], [2.653, 4.182, 25.488], [7.467, 4.656, 19.101], [1.276, 4.181, 24.019], [0.154, 9.432, 23.722], [7.934, 5.924, 23.528], [7.928, 9.426, 23.527], [7.709, 5.161, 17.236], [3.938, 9.429, 25.119], [3.589, 4.505, 21.204], [5.407, 5.93, 23.721], [5.092, 7.679, 25.54], [4.375, 2.369, 19.78], [2.68, 9.43, 23.536], [5.257, 5.686, 21.383], [8.216, 6.489, 19.543], [2.62, 6.411, 16.772], [3.096, 2.674, 16.512], [7.898, 7.678, 25.48], [5.182, 9.301, 20.278], [5.598, 5.189, 19.474], [1.275, 7.682, 24.02], [9.5, 3.677, 18.522], [2.647, 0.68, 25.49], [2.95, 2.356, 21.346], [0.333, 5.684, 19.889], [3.944, 5.929, 25.116], [9.034, 8.597, 20.817], [6.527, 4.181, 24.014], [9.604, 1.792, 20.702], [10.339, 7.682, 25.544], [5.094, 4.18, 25.541], [2.65, 7.682, 25.492], [0.735, 9.704, 14.727], [1.199, 4.249, 21.895], [9.187, 9.429, 25.111], [2.684, 5.933, 23.535], [0.156, 2.432, 23.722], [5.403, 9.432, 23.724], [6.418, 4.107, 21.946], [9.189, 2.431, 25.112], [5.674, 0.861, 20.01], [3.538, 9.292, 21.557], [5.09, 0.681, 25.543], [0.258, 9.422, 16.743], [7.897, 0.682, 25.476], [10.337, 0.68, 25.54], [6.889, 9.812, 17.146], [8.789, 4.359, 21.039], [7.9, 4.183, 25.489], [6.598, 7.295, 21.697], [6.52, 0.681, 24.011], [7.931, 2.438, 23.528], [7.174, 8.351, 19.996], [0.159, 5.932, 23.727], [10.341, 4.179, 25.542], [1.538, 0.796, 21.868], [1.274, 0.681, 24.018], [9.188, 5.928, 25.114], [10.363, 10.365, 18.498], [3.496, 8.175, 16.353], [6.523, 7.681, 24.01], [7.813, 1.188, 16.705], [2.154, 6.036, 20.922], [7.484, 10.309, 19.226], [8.811, 9.202, 16.317], [2.682, 2.427, 23.536], [0.102, 3.622, 20.27], [5.404, 2.432, 23.723], [7.87, 2.56, 21.513], [6.766, 0.904, 21.78], [8.874, 1.468, 18.524], [6.63, 1.044, 13.965], [2.777, 6.142, 18.886], [0.26, 9.927, 20.642], [1.859, 2.874, 19.662], [4.768, 6.712, 14.059], [4.162, 0.719, 21.575], [9.704, 4.006, 14.68], [5.202, 0.262, 17.965], [2.371, 9.33, 19.997], [7.103, 2.558, 19.581], [1.419, 3.96, 14.916], [7.994, 2.441, 14.952], [3.638, 0.604, 14.944], [0.758, 7.602, 17.221], [3.631, 3.943, 18.467], [2.183, 0.044, 17.111], [6.396, 8.139, 18.129], [1.166, 1.649, 15.236], [4.246, 8.973, 14.445], [3.765, 9.222, 18.252], [9.335, 6.542, 21.561], [9.935, 5.844, 17.753], [3.822, 7.222, 21.405], [1.059, 7.543, 21.853], [6.144, 3.638, 15.044], [4.874, 2.29, 14.047], [6.16, 5.72, 15.611], [7.898, 9.735, 14.095], [1.189, 4.944, 16.82]]}, "structure_after_r2SCAN": {"cell_angstrom": [10.5, 10.5, 31.0], "elements": "O O O O O O O O Si O Si O O O Si O Si O O Si O Si O O Si Si Si O O O Si O O O Si O Si O O O Si O O O O O O O O Si Si Si Si O Si O O O O Si O O Si O Si O Si O O O Si Si Hf O O Hf Hf O O O O Hf O O O O O Hf O Hf O O O O Hf O O Hf O Hf O Hf O O O O O O Hf O O O O Hf Hf Hf O Hf O O Hf O O O Hf O Hf O O O Hf Hf O O Hf O Hf O O O Hf O Hf O Y O O Y O O O O O O O Y Y O O Y O O O Y Y Y Y O O O Y Y Y O", "tags": "001010101101101100101000000111100101010101101000101000101111001110101011212122221212212111121121211212122211222212112122112122122122112111121211111111111111111111111111111111", "positions_angstrom": [[5.346, 7.885, 5.775], [6.791, 5.822, 6.176], [6.028, 0.464, 10.344], [0.037, 2.566, 6.991], [3.13, 5.798, 11.518], [3.437, 4.273, 8.41], [10.142, 5.524, 12.588], [1.665, 0.792, 6.023], [2.619, 7.309, 10.916], [8.101, 1.984, 10.578], [1.586, 2.216, 6.785], [7.373, 4.528, 10.311], [2.401, 5.706, 14.222], [2.336, 8.826, 7.522], [7.582, 0.609, 9.839], [2.087, 2.836, 10.606], [7.77, 0.373, 6.624], [4.191, 5.452, 6.152], [5.893, 2.762, 11.705], [1.474, 7.513, 7.998], [3.862, 1.127, 11.754], [8.383, 5.905, 6.445], [7.542, 0.557, 8.22], [5.347, 9.317, 7.972], [9.937, 8.491, 6.235], [5.214, 8.133, 9.086], [2.143, 9.734, 6.161], [8.186, 3.728, 12.705], [6.864, 8.791, 12.357], [4.042, 8.153, 10.237], [0.465, 0.591, 13.773], [5.153, 6.782, 8.171], [8.458, 3.424, 8.311], [2.852, 2.98, 13.148], [2.932, 2.97, 9.225], [3.024, 7.913, 12.564], [5.375, 6.476, 6.574], [8.814, 7.397, 11.239], [8.534, 5.994, 8.071], [6.424, 8.897, 15.006], [9.028, 3.075, 6.813], [8.003, 6.02, 14.189], [9.852, 5.286, 10.055], [8.937, 9.77, 6.325], [0.934, 7.34, 11.404], [9.098, 7.178, 5.699], [3.725, 9.862, 5.72], [1.899, 6.135, 7.218], [8.381, 9.868, 10.502], [8.52, 4.809, 9.181], [7.634, 8.464, 10.986], [2.922, 4.879, 6.979], [5.168, 9.394, 6.343], [10.449, 7.977, 7.69], [2.766, 0.768, 15.658], [0.84, 8.941, 5.456], [6.654, 8.023, 9.813], [1.253, 0.985, 12.388], [9.469, 1.16, 13.781], [2.444, 1.991, 11.953], [6.382, 10.398, 5.91], [2.355, 1.893, 8.172], [3.367, 6.327, 13.05], [4.425, 2.388, 9.551], [7.43, 3.268, 11.338], [8.192, 1.866, 6.116], [5.067, 1.654, 10.784], [2.261, 3.598, 6.188], [2.012, 7.107, 9.409], [8.988, 4.465, 5.961], [10.129, 6.434, 11.23], [8.987, 4.976, 13.542], [4.053, 2.187, 24.59], [4.267, 5.026, 16.391], [2.764, 3.94, 24.96], [7.556, 4.332, 18.625], [1.388, 3.939, 23.49], [0.265, 9.189, 23.193], [8.045, 5.682, 22.999], [8.04, 9.184, 22.999], [7.756, 4.651, 16.724], [4.05, 9.187, 24.59], [3.622, 4.346, 20.484], [5.518, 5.688, 23.192], [5.204, 7.437, 25.011], [4.476, 2.166, 19.297], [2.791, 9.187, 23.007], [5.34, 5.424, 20.855], [8.397, 6.193, 18.889], [2.725, 6.265, 16.332], [3.385, 2.214, 16.092], [8.009, 7.436, 24.951], [5.383, 9.034, 19.87], [5.752, 5.03, 18.961], [1.387, 7.44, 23.492], [9.635, 3.31, 17.994], [2.759, 0.437, 24.961], [3.015, 2.104, 20.821], [0.501, 5.384, 19.324], [4.055, 5.687, 24.588], [9.132, 8.28, 20.301], [6.639, 3.939, 23.485], [9.712, 1.537, 20.238], [10.45, 7.44, 25.015], [5.206, 3.938, 25.012], [2.761, 7.44, 24.963], [0.413, 9.554, 14.249], [1.321, 3.948, 21.373], [9.298, 9.187, 24.582], [2.795, 5.691, 23.006], [0.268, 2.19, 23.194], [5.514, 9.19, 23.195], [6.503, 3.853, 21.416], [9.3, 2.188, 24.583], [5.753, 0.632, 19.527], [3.768, 9.059, 21.118], [5.201, 0.439, 25.014], [0.346, 9.113, 16.319], [8.008, 0.44, 24.948], [10.448, 0.438, 25.012], [6.892, 9.673, 16.753], [8.878, 4.098, 20.471], [8.011, 3.941, 24.96], [6.751, 6.974, 21.137], [6.631, 0.439, 23.482], [8.042, 2.196, 22.999], [7.299, 8.041, 19.46], [0.271, 5.69, 23.199], [10.453, 3.937, 25.014], [1.633, 0.571, 21.369], [1.385, 0.439, 23.49], [9.3, 5.686, 24.585], [10.54, 9.954, 18.127], [3.769, 7.865, 15.862], [6.634, 7.439, 23.482], [7.717, 1.091, 16.46], [2.268, 5.918, 20.329], [7.586, 10.009, 18.768], [8.88, 9.23, 16.031], [2.793, 2.185, 23.008], [0.229, 3.354, 19.754], [5.516, 2.19, 23.194], [7.986, 2.289, 21.0], [6.873, 0.656, 21.296], [9.064, 1.076, 18.107], [6.706, 0.996, 13.858], [2.908, 6.418, 18.41], [0.452, 9.535, 20.248], [1.916, 2.489, 19.126], [4.859, 6.487, 13.648], [4.28, 0.512, 21.086], [9.791, 4.122, 14.724], [5.201, -0.011, 17.578], [2.57, 9.077, 19.599], [7.205, 2.257, 19.101], [1.494, 3.704, 14.714], [7.954, 2.559, 14.931], [3.74, 0.215, 14.485], [0.725, 7.209, 16.536], [3.596, 3.59, 17.913], [2.271, -0.407, 16.636], [6.384, 7.874, 17.627], [1.302, 1.373, 14.987], [4.758, 8.824, 13.703], [3.968, 8.706, 17.879], [9.429, 6.246, 21.001], [9.998, 5.408, 17.14], [3.96, 6.996, 20.98], [1.109, 7.32, 21.318], [6.116, 3.656, 14.74], [4.897, 2.16, 13.97], [6.15, 5.737, 15.394], [8.11, 9.802, 13.857], [1.523, 4.534, 16.67]]}, "run_times": ["melt and quench of 2 cells with the learned potential PET-MAD, 64 runs (174 atoms): 2,222 to 5,512 s each on 4 vCPUs (AMD EPYC, Intel Xeon).", "r²SCAN relaxation, 128 runs (174 atoms): 111 to 937 s each on 16 vCPUs (AMD EPYC, Intel Xeon).", "HSE06 single point, 4 runs (174 atoms): 446 to 554 s each on 16 vCPUs (AMD EPYC)."]}